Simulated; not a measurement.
{"formula": "RbCuZrTe3", "space_group": "P2_1/m", "property": "orbital make-up of the electronic states", "method": {"name": "r²SCAN+rVV10, with Löwdin's projections of the states", "program": "our DFT code", "known_error": "In our tests on 61 crystals, our DFT code and VASP agreed within 0.05 eV on a centre and 1 point on a share nine times in ten, but another choice of orbitals often changes a share by 10 to 60% of itself, and typically moves a centre by 0.1 eV, or by 0.3 for an early metal's d and 0.7 for a metal's p."}, "notes": ["Our DFT code projects the states on free atoms' orbitals, made orthogonal by Löwdin's method, and our own script averages over energy, so counts and shares are approximate.", "A shell's centre is the mean energy of the middle 80% of its filled states, over all its element's atoms, and its marks are the means around their 10% and 90% points. Its count includes its share of the bonds, so a formally empty shell has one too.", "Energies are from the valence-band top, and states are counted down to −12 eV, or −17 for Rb 4p, Zr 4d, Te 5s and Te 5p. A shell may have gaps between its marks, so its centre is a mean and needn't be a level. Weight in a distant band can pull a mark far out, and the centre too.", "The shares of the highest filled and the lowest empty state are means over any states that are degenerate with them. Those within 0.3 eV can differ, since a flatter band nearby can outweigh that state.", "The rest of the states lies in shells that aren't named, such as most elements' outer s, or in no orbital, as between the atoms. Most metals' empty p shells aren't projected on, so their neighbours' counts and shares take in part of that weight.", "These states are calculated without spin–orbit coupling, which would split Rb 4p and Te 5p, and could mix or swap the make-up of the band edges.", "The remaining notes are on the crystal's structure and ground state.", "r²SCAN+rVV10 puts Cu's and Ag's filled d levels too high, so such a compound's gap is typically 0.6 to 1.1 eV too narrow, and can close.", "With spin–orbit coupling a gap in r²SCAN+rVV10 is usually too narrow, so it needn't be nearer the real one than the gap without."], "values": {"filled_shells": {"Rb 4p": {"electrons_per_atom": 6.0, "centre_eV": -11.99, "lower_mark_eV": -12.3, "upper_mark_eV": -11.4}, "Cu 3d": {"electrons_per_atom": 9.8, "centre_eV": -2.7, "lower_mark_eV": -3.8, "upper_mark_eV": -1.5}, "Zr 4d": {"electrons_per_atom": 2.8, "centre_eV": null, "lower_mark_eV": null, "upper_mark_eV": -1.2}, "Te 5s": {"electrons_per_atom": 1.8, "centre_eV": -11.32, "lower_mark_eV": -12.2, "upper_mark_eV": -9.1}, "Te 5p": {"electrons_per_atom": 4.7, "centre_eV": -2.87, "lower_mark_eV": -4.6, "upper_mark_eV": -1.1}}, "shares_within_0.3_eV_of_the_valence_band_top_percent": {"Te 5p": 63, "Cu 3d": 19, "Zr 4d": 16, "the rest": 2}, "shares_within_0.3_eV_of_the_conduction_band_bottom_percent": {"Zr 4d": 77, "Te 5p": 12, "Cu 3d": 2, "Te 5s": 1, "the rest": 9}, "shares_of_the_highest_filled_state_percent": {"Te 5p": 64, "Cu 3d": 19, "Zr 4d": 16, "the rest": 1}, "shares_of_the_lowest_empty_state_percent": {"Zr 4d": 79, "Te 5p": 9, "Te 5s": 1, "Cu 3d": 1, "the rest": 10}}, "structure": {"cell": {"a": 9.531, "b": 4.159, "c": 10.331, "beta": 112.85}, "sites": [["Rb", "2e", 0.2334, 0.25, 0.2604], ["Cu", "2e", 0.0854, 0.25, 0.602], ["Zr", "2e", 0.6954, 0.25, 0.1666], ["Te", "2e", 0.1058, 0.25, 0.861], ["Te", "2e", 0.531, 0.25, 0.8532], ["Te", "2e", 0.7834, 0.25, 0.4598]], "relaxed_in": "r²SCAN+rVV10", "starting_structure": "a calculated one from the Alexandria database"}, "ground_state": {"method": "r²SCAN+rVV10", "program": "our DFT code", "energy_above_hull_meV_per_atom": 0, "magnetic_order": "none"}, "notes_on_the_results": {"notes": ["Part of Zr 4d lies far down, among the s bands, which pull its lower mark down to −7.6 eV, and can pull its centre too, which comes out at −3.01 eV, so neither is given as a value.", "The highest energy at which Rb 4p holds most of the states is −11.66 eV, with no empty range between that and the next filled states.", "The remaining notes are on the crystal's structure and ground state.", "Spin–orbit coupling takes the ground state's density of states at the Fermi level from 0.00 to 0.03 per eV per atom."]}, "run_times": {"this_property": ["Our DFT code, r²SCAN+rVV10 single point with density of states (12 atoms, 84 k-points, 546-point k-mesh for the density of states): 80 s on 16 vCPUs (Intel Xeon)."]}}